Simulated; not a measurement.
{"formula": "BaLuAgSe2S", "space_group": "Cmcm", "property": "relaxed structure and formation energy", "method": {"name": "r²SCAN+rVV10", "program": "dft"}, "notes": ["A learned potential took the relaxation's first steps, and DFT finished it. No distortion of lower symmetry was looked for, except any that an order of spins or orbitals brings, so the crystal may be unstable against one.", "The hull is built from a list of measured and predicted phases of these elements, in the same method. Most of those were relaxed by a learned potential and then loosely by DFT, which in a few left the potential's cell as it was.", "In our tests the cohesive energies of 22 transition metals missed by 0.4 eV per atom on average, and a compound carries its elements' errors in proportion.", "Our list of phases has no other structure of this formula, so none was compared.", "r²SCAN+rVV10 puts Cu's and Ag's filled d levels too high, so such a compound's gap is typically 0.6 to 1.1 eV too narrow, and can close."], "structure": {"cell": {"a": 4.171, "b": 13.891, "c": 10.327}, "sites": [["Ag", "4c", 0, 0.4704, 0.25], ["Ba", "4c", 0, 0.7422, 0.25], ["Lu", "4a", 0, 0, 0], ["Se", "8f", 0, 0.363, 0.0449], ["S", "4c", 0, 0.0722, 0.25]], "relaxed_in": "r²SCAN+rVV10", "before_relaxation": {"source": "a calculated one from the Open Quantum Materials Database", "space_group": "Cmcm", "cell": {"a": 4.214, "b": 14.123, "c": 10.433}, "sites": [["Ag", "4c", 0, 0.47, 0.25], ["Ba", "4c", 0, 0.7418, 0.25], ["Lu", "4a", 0, 0, 0], ["Se", "8f", 0, 0.3639, 0.0446], ["S", "4c", 0, 0.0718, 0.25]]}}, "values": {"formation_energy_eV_per_atom": -1.809, "energy_above_hull_meV_per_atom": 3, "cohesive_energy_eV_per_atom": 4.89, "band_gap_eV": 1.64, "gap_is_direct": false, "least_direct_gap_eV": 2.01, "density_g_per_cm3": 6.77, "volume_Å3_per_atom": 24.93, "magnetic_order": "none", "dimensions_of_bonding": 3, "is_polar": false, "nearest_neighbours_Å": {"Ag–S": 2.52, "Ag–Se": 2.59, "Lu–S": 2.77, "Ba–S": 3.15}, "neighbours": {"Ag": "2 S at 2.52 Å, 2 Se at 2.59 Å and 4 Lu at 3.34 Å [AgS₂Se₂ tetrahedron]", "Ba": "2 S at 3.15 Å and 6 Se (2 at 3.38 and 4 at 3.41 Å)", "Lu": "2 S at 2.77 Å, 4 Se at 2.86 Å and 4 Ag at 3.34 Å [LuS₂Se₄ octahedron, angles 85 to 95°]", "Se": "1 Ag at 2.59 Å, 2 Lu at 2.86 Å and 3 Ba (1 at 3.38 and 2 at 3.41 Å)", "S": "2 Ag at 2.52 Å, 2 Lu at 2.77 Å and 2 Ba at 3.15 Å"}, "shortest_distances_of_other_pairs_Å": {"Ag–Ba": 3.78}, "lowest_mixture_of_other_formulas": [{"formula": "BaLuAgSe3", "space_group": "Cmcm", "share_of_atoms": 0.5, "formation_energy_eV_per_atom": -1.755, "structure_is_by_analogy": true}, {"formula": "BaLu2S4", "space_group": "Pnma", "share_of_atoms": 0.292, "formation_energy_eV_per_atom": -2.457, "structure_is_from": "the Materials Project"}, {"formula": "BaAg2Se2", "space_group": "Pnma", "share_of_atoms": 0.208, "formation_energy_eV_per_atom": -1.047, "structure_is_by_analogy": true}], "energy_above_that_mixture_meV_per_atom": 3}, "notes_on_the_results": {"notes": ["Through its 2 Se and 2 S, Ag shares edges with 3 Ba and 4 Lu, and corners with 2 Ag (Ag–S–Ag 112°) and 4 Ba. Through its 6 Se and 2 S, Ba shares faces with 2 Ba, edges with 3 Ag, 4 Ba and 6 Lu, and corners with 4 Ag and 4 Lu. Through its 4 Se and 2 S, Lu shares edges with 4 Ag, 6 Ba and 2 Lu, and corners with 4 Ba and 2 Lu (Lu–S–Lu 138°).", "The formation energy is relative to fcc Ag, bcc Ba, hcp Lu (ferromagnetic in r²SCAN+rVV10, unlike the real metal; the moments lower that metal by about 25 meV per Lu atom), trigonal Se and orthorhombic S₈.", "No moments survive from a start with parallel spins.", "The band gap is indirect, from Γ to the zone-boundary point k = (0, 1, 0). The least direct gap lies at the zone-boundary point k = (0, 1, 0). Here k is in the reciprocal axes of the conventional cell."], "on_the_method": {"known_error": "On compounds with a large volume per atom in our tests, it missed measured formation enthalpies by 0.06 eV per atom and volumes by 1.7% on average. Its competing phases and elements may have used any of our builds. Put on one zero, their energies agreed within 0.13 meV per atom in nine of ten, but about one magnetic run in fifty ended in another state."}}, "run_times": {"relaxation_and_ground_state": ["The learned potential PET-MAD, first guess at the structure, which DFT may not use (12 atoms): 12 s on 4 vCPUs (AMD EPYC).", "r²SCAN+rVV10 single point, 2 runs (12 atoms): 13 s (48 k-points, spin-polarised) and 13 s (144 k-points) on 4 vCPUs (AMD EPYC).", "r²SCAN+rVV10 relaxation (12 atoms, 48 k-points, 5 steps): 19 s on 16 vCPUs (Intel Xeon).", "r²SCAN+rVV10 single point with band energies (12 atoms, 48 k-points, bands at 52 k-points): 6 s on 16 vCPUs (AMD EPYC).", "r²SCAN+rVV10 single point with band energies (12 atoms, 48 k-points, bands at 8 k-points): 8 s on 4 vCPUs (AMD EPYC).", "Together these used 9.7 vCPU-minutes."]}}